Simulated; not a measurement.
{"formula": "Ho2Ge2O7", "space_group": "P4_12_12", "property": "refractive index and optical absorption", "method": {"name": "r²SCAN by independent particles, moved to HSE06's gap, without excitons, local fields, phonons or spin–orbit coupling", "program": "our DFT code", "known_error": "We have no test with 4f electrons held in the core, and in our tests on 54 other crystals with direct gaps over 1.2 eV, it missed the refractive index measured below the gap by 3% on average."}, "notes": ["The 4f electrons of Ho are held in the core, so every transition from or to them is missing, and the real crystal can absorb light below these onsets.", "The remaining notes are on the crystal's structure and ground state.", "A real form can lie above another if it is made at high pressure or temperature. DFT can also misrank two forms, as r²SCAN puts rutile above anatase, and hcp Co above bcc.", "Ho is calculated as trivalent, with its 4f electrons held in the core, so their moment and levels are left out. Its PAW file is pslibrary's, regenerated with an added f projector that was set by agreement with VASP.", "The gap in r²SCAN is usually too narrow, but the 4f levels that are left out, above all Pr's and Tb's, can really lie inside a wide gap, and make the real one narrower still."], "structure": {"cell": {"a": 6.778, "c": 12.351}, "sites": [["Ho", "8b", 0.1259, 0.3538, 0.1146], ["Ge", "8b", 0.1001, 0.1518, 0.631], ["O", "4a", 0.804, 0.804, 0], ["O", "8b", 0.0329, 0.0774, 0.8726], ["O", "8b", 0.0639, 0.6622, 0.1788], ["O", "8b", 0.1431, 0.3176, 0.2945]], "relaxed_in": "r²SCAN", "starting_structure": "a calculated one from the Materials Project"}, "values": {"refractive_index_at_long_wavelengths": 1.82, "electronic_permittivity": 3.3, "refractive_index_at_589_nm": 1.84, "refractive_index_at_589_nm_by_polarisation": {"across c": 1.85, "along c": 1.83}, "birefringence_at_long_wavelengths": 0.019, "birefringence_at_589_nm": 0.02, "abbe_number": 53, "onset_of_direct_absorption_at_1_per_μm_eV": 5.8, "onset_above_band_gap_eV": 0.03, "onset_of_direct_absorption_at_10_per_μm_eV": 6.68, "direct_absorption_at_589_nm_per_μm": 0, "efficiency_of_an_ideal_solar_cell_0.5_μm_thick_by_direct_absorption_percent": 0.0}, "ground_state": {"method": "r²SCAN", "program": "our DFT code", "energy_above_hull_meV_per_atom": 12, "magnetic_order_without_4f_moments": "none"}, "notes_on_the_results": {"notes": ["Every transition is moved up by 1.13 eV, which makes the least direct gap 5.77 eV, as in HSE06. That is also its band gap.", "The transition across r²SCAN's least direct gap, at Γ, is allowed: its Kane energy 2|p|²/m is 3.52 eV, as a mean over polarisations (2.8 across c and 4.9 along c). That is summed over the 3 transitions within about 0.03 eV of the lowest.", "The polarisations' onsets lie close together: their spread, from where one reaches 1 per μm to where all do, is 0.05 eV.", "Up to 13 eV, the mean ε₂, smoothed by 0.1 eV, has peaks of 4.5 at 10.1 eV and 4.2 at 11.5 eV.", "The onsets share the error of HSE06's gap. In our tests on crystals other than halides to which it gave 4 to 6 eV, HSE06 missed 14 measured band gaps by 0.4 eV on average, nearly always too narrow, and 28 edges of absorption by as much, either way.", "The remaining notes are on the crystal's structure and ground state.", "The crystal lies 12 meV per atom above another structure of this formula, one from the Materials Project in space group Fd-3m."]}, "run_times": {"this_property": ["Our DFT code, HSE06 single point with band energies (44 atoms, 8 k-points, bands at 3 k-points): 3.7 min on 16 vCPUs (AMD EPYC).", "Our DFT code, r²SCAN single point with independent-particle optics (44 atoms, 36 k-points, 18-point k-mesh for the optics, 349 bands, k·p interpolation between the k-points): 2.8 min on 4 vCPUs (AMD EPYC).", "Our DFT code, r²SCAN single point with independent-particle optics (44 atoms, 36 k-points, 1 k-point for the optics, 120 empty bands): 1.7 min on 4 vCPUs (AMD EPYC).", "Together these used 78 vCPU-minutes."]}}